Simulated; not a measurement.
{"formula": "C20H24Cl4N2O4Pd", "space_group": "P-1", "property": "effective masses", "method": {"name": "r²SCAN+rVV10 without spin–orbit coupling or phonons, as the bare bands' conductivity masses, averaged over each edge's carriers at 300 K", "program": "The DFT code and BoltzTraP2 26.3.1"}, "notes": ["A carrier's mass is the harmonic mean over directions.", "The distance to the next band is the least at one k-point, among the states within 0.1 eV of the edge.", "A density-of-states mass gives the effective density of states at 300 K, and can lie under the conductivity mass where a band isn't parabolic.", "Values are capped at 50 mₑ. A heavier mass is only rough, and the interpolation's noise can make it far too light.", "Coordinates of k are in the reciprocal axes of the conventional cell.", "The remaining notes are on the crystal's structure and ground state.", "In a crystal of molecules, the gap in r²SCAN+rVV10 was typically 35 to 45% narrower than by G₀W₀ in our tests."], "caution": "Some of these results are doubtful; see the notes after them.", "values": {"electron_mass_mₑ": 17, "electron_masses_by_direction_mₑ": {"at 2° from the normal to the ab plane": 7.0, "at 14° from a": 38, "at 14° from the normal to the ac plane": "over 50"}, "electron_density_of_states_mass_mₑ": 11, "effective_density_of_conduction_states_at_300_K_per_cm3": 9.2e+20, "conduction_bottom_at": "zone-boundary point k = (0, 0.5, 0)", "distance_to_the_next_conduction_band_eV": 0.02, "hole_mass_mₑ": 6.1, "hole_masses_by_direction_mₑ": {"at 14° from [111]": 3.2, "at 17° from [11−1]": 7.7, "at 20° from [1−10]": 21}, "hole_density_of_states_mass_mₑ": 6.3, "effective_density_of_valence_states_at_300_K_per_cm3": 4e+20, "valence_top_at": "zone-boundary point k = (0.5, 0, 0)", "distance_to_the_next_valence_band_eV": 0.01}, "structure": {"cell": {"a": 6.838, "b": 8.02, "c": 10.035, "alpha": 88.25, "beta": 89.46, "gamma": 92.13}, "sites": [["N", "2i", 0.3045, 0.3638, 0.6201], ["H", "2i", 0.1482, 0.3618, 0.8921], ["H", "2i", 0.148, 0.8013, 0.5142], ["H", "2i", 0.1808, 0.7203, 0.7531], ["H", "2i", 0.1607, 0.7169, 0.2735], ["H", "2i", 0.2233, 0.4992, 0.1126], ["H", "2i", 0.3225, 0.5281, 0.9145], ["H", "2i", 0.3564, 0.2491, 0.6484], ["H", "2i", 0.325, 0.2186, 0.1873], ["H", "2i", 0.3994, 0.3266, 0.8697], ["H", "2i", 0.3612, 0.0177, 0.7736], ["H", "2i", 0.4202, 0.0535, 0.3736], ["H", "2i", 0.4328, 0.916, 0.1838], ["Pd", "1a", 0, 0, 0], ["C", "2i", 0.1906, 0.6764, 0.5438], ["C", "2i", 0.2096, 0.6327, 0.6759], ["C", "2i", 0.2058, 0.5947, 0.307], ["C", "2i", 0.2258, 0.5597, 0.4443], ["C", "2i", 0.2684, 0.4723, 0.7142], ["C", "2i", 0.2879, 0.419, 0.856], ["C", "2i", 0.2408, 0.4719, 0.2179], ["C", "2i", 0.2834, 0.399, 0.4867], ["C", "2i", 0.2986, 0.313, 0.2597], ["C", "2i", 0.3209, 0.2744, 0.3941], ["O", "2i", 0.3765, 0.1282, 0.4451], ["O", "2i", 0.485, 0.0658, 0.7381], ["Cl", "2i", 0.0264, 0.0217, 0.7696], ["Cl", "2i", 0.2788, 0.845, 1.0039]], "relaxed_in": "r²SCAN+rVV10", "starting_structure": "a measured one from the Crystallography Open Database"}, "ground_state": {"method": "r²SCAN+rVV10", "program": "dft", "energy_above_hull_meV_per_atom": 141, "magnetic_order": "none"}, "notes_on_the_results": {"notes": ["Electrons, whose edge lies at the zone-boundary point k = (0, 0.5, 0): 7.05 mₑ at 2° from the normal to the ab plane, 37.7 at 14° from a and 100 at 14° from the normal to the ac plane, with a harmonic mean of 16.9. Their density-of-states mass, with all bands and valleys, is 11.1 mₑ. At the edge's own wavevector, the next band lies 0.15 eV higher. Among the states within 0.1 eV of the edge, that vertical distance falls to about 0.02 eV.", "HSE06 puts the valence top at zone-boundary point k = (0, 0.5, 0), so the holes' masses may differ from these.", "A check of the slopes at some points suggests that the interpolation makes the holes about 9% too heavy.", "The remaining notes are on the crystal's structure and ground state.", "Its volume ends 6% smaller than in the measured structure from which it began. The calculation leaves out thermal and zero-point expansion."], "on_the_method": {"known_error": "We have no test on crystals of molecules or on bands as narrow as its electrons' and holes', whose masses depend strongly on the functional, and whose real carriers often hop as small polarons."}}, "run_times": {"this_property": ["r²SCAN+rVV10 single point with band energies, 5 runs (55 atoms, 24 k-points): from 16 s (bands at 42 k-points) to 48 s (bands at 320 k-points) on 16 vCPUs, summing to 3.0 min.", "BoltzTraP2, band interpolation and Boltzmann transport (55 atoms, 9 bands, 332 irreducible k-points): 5 s on 4 vCPUs (AMD EPYC).", "Together these used 49 vCPU-minutes."]}}